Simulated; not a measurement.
{"formula": "C32H26N2", "space_group": "P-1", "property": "orbital make-up of the electronic states", "method": {"name": "r²SCAN+rVV10, with Löwdin's projections of the states", "program": "our DFT code", "known_error": "In our tests on 61 crystals, our DFT code and VASP agreed within 0.05 eV on a centre and 1 point on a share nine times in ten, but another choice of orbitals often changes a share by 10 to 60% of itself, and typically moves a centre by 0.1 eV, or by 0.3 for an early metal's d and 0.7 for a metal's p."}, "notes": ["Our DFT code projects the states on free atoms' orbitals, made orthogonal by Löwdin's method, and our own script averages over energy, so counts and shares are approximate.", "A shell's centre is the mean energy of the middle 80% of its filled states, over all its element's atoms, and its marks are the means around their 10% and 90% points. Its count includes its share of the bonds, so a formally empty shell has one too.", "What a shell has below the lowest energy that is counted, as in the 2s bands of N, O and F, is left out, so its count can be short.", "Energies are from the valence-band top, and states are counted down to −12 eV. A shell may have gaps between its marks, so its centre is a mean and needn't be a level. Weight in a distant band can pull a mark far out, and the centre too.", "The shares of the highest filled and the lowest empty state are means over any states that are degenerate with them. Those within 0.3 eV can differ, since a flatter band nearby can outweigh that state.", "The rest of the states lies in shells that aren't named, such as most elements' outer s, or in no orbital, as between the atoms.", "The remaining notes are on the crystal's structure and ground state.", "In a crystal of molecules, the gap in r²SCAN+rVV10 was typically 35 to 45% narrower than by G₀W₀ in our tests."], "structure": {"cell": {"a": 8.274, "b": 9.036, "c": 8.945, "alpha": 78.37, "beta": 65.99, "gamma": 66.69}, "sites": [["C", "2i", 0.0185, 0.3931, 0.3497], ["C", "2i", 0.0429, 0.9577, 0.8437], ["C", "2i", 0.0718, 0.2322, 0.406], ["C", "2i", 0.1094, 0.9041, 0.0914], ["C", "2i", 0.1324, 0.4418, 0.2007], ["C", "2i", 0.1527, 0.8615, 0.9348], ["C", "2i", 0.2376, 0.1196, 0.3115], ["C", "2i", 0.2994, 0.3291, 0.1053], ["C", "2i", 0.3245, 0.2427, 0.7948], ["C", "2i", 0.3412, 0.1952, 0.6492], ["C", "2i", 0.3504, 0.1677, 0.1611], ["C", "2i", 0.406, 0.702, 0.5002], ["C", "2i", 0.4207, 0.3796, 0.9449], ["C", "2i", 0.4216, 0.6546, 0.3557], ["C", "2i", 0.4421, 0.3202, 0.7941], ["C", "2i", 0.4747, 0.2235, 0.5013], ["H", "2i", -0.0168, 0.1947, 0.523], ["H", "2i", 0.0755, 0.9246, 0.722], ["H", "2i", 0.1112, 0.5181, 0.5781], ["H", "2i", 0.0917, 0.5673, 0.1573], ["H", "2i", 0.195, 0.8294, 0.1626], ["H", "2i", 0.2182, 0.2214, 0.909], ["H", "2i", 0.2719, 0.7538, 0.8845], ["H", "2i", 0.2486, 0.1367, 0.6514], ["H", "2i", 0.2802, -0.0059, 0.3543], ["H", "2i", 0.3025, 0.6782, 0.615], ["H", "2i", 0.3325, 0.5934, 0.3555], ["H", "2i", 0.4809, 0.0802, 0.0883], ["H", "2i", 0.4851, 0.188, 0.388], ["N", "2i", 0.49, 0.524, 0.0725]], "relaxed_in": "r²SCAN+rVV10", "starting_structure": "a measured one from the Crystallography Open Database"}, "values": {"filled_shells": {"C 2p": {"electrons_per_atom": 2.9, "centre_eV": -4.65, "lower_mark_eV": -9.5, "upper_mark_eV": -1.1}, "H 1s": {"electrons_per_atom": 0.7, "centre_eV": -5.74, "lower_mark_eV": -9.8, "upper_mark_eV": -3.0}, "N 2p": {"electrons_per_atom": 3.4, "centre_eV": -3.68, "lower_mark_eV": -8.7, "upper_mark_eV": 0.0}}, "shares_within_0.3_eV_of_the_valence_band_top_percent": {"C 2p": 45, "N 2p": 45, "H 1s": 1, "the rest": 10}, "shares_within_0.3_eV_of_the_conduction_band_bottom_percent": {"C 2p": 82, "N 2p": 13, "the rest": 4}, "shares_of_the_highest_filled_state_percent": {"N 2p": 65, "C 2p": 17, "H 1s": 1, "the rest": 18}, "shares_of_the_lowest_empty_state_percent": {"C 2p": 82, "N 2p": 13, "H 1s": 1, "the rest": 4}}, "ground_state": {"method": "r²SCAN+rVV10", "program": "our DFT code", "energy_above_hull_meV_per_atom": 190, "magnetic_order": "none"}, "notes_on_the_results": {"notes": ["The remaining notes are on the crystal's structure and ground state.", "Its volume ends 7% smaller than in the measured structure from which it began. The calculation leaves out thermal and zero-point expansion."]}, "run_times": {"this_property": ["Our DFT code, r²SCAN+rVV10 single point with density of states (60 atoms, 36 k-points, 392-point k-mesh for the density of states): 2.3 min on 16 vCPUs (AMD EPYC)."]}}